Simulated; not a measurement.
{"step": "W(CH3)6* → W(CH3)5* + CH3*", "covered_by": "H*, 9 in the cell, or 7.2 a nm²", "face": "tetragonal WSi₂(112)", "about": "Part of a network of reactions for the thermal atomic layer deposition of WSi2 on itself. The slab was cut from the crystal at rev-vdW-DF2's lattice (a = 3.226, c = 7.858 Å), and is 8.4 Å thick, with its lowest 57% of atoms held and Si outermost. In rev-vdW-DF2 it had the lowest surface energy of 19 endings of 9 low-index faces that aren't polar, each in its smallest cell, at chemical potentials midway between those of the film's equilibria with its two neighbouring solids. In rev-vdW-DF2's tests of this slab with Cl, CO and an adatom, a finer k-mesh than the energies' moved an energy of adsorption by up to 0.005 eV (0.3%), a wider cell (where the site was the same) by 0.04 eV (2.4%), and more held layers by 0.09 eV (5.5%), where the percentages are of those energies' mean size. Its outer atoms shift off their symmetric places, in patterns that lie within 0.02 eV a cell of one another. The film is taken to be this form of the crystal, though it may grow in another, or be amorphous.", "method": "Plane-wave PAW DFT in our DFT code. rev-vdW-DF2 made the structures and vibrations, from starts that learned potentials proposed, and r²SCAN+rVV10, optB88-vdW and RPBE are single points on those structures. optB88-vdW is close kin to rev-vdW-DF2, so their agreement shows little. RPBE has no dispersion, so it binds large fragments too weakly, to the slab and to each other. A star marks what is adsorbed. Energies are electronic, with no zero-point energy unless they say so. PET-MAD ran with D3 dispersion. The slab is W24Si60, with its lowest 48 atoms held, in a cell of 1.24 nm² by 27.5 Å, with a dipole correction. Its k-mesh is 2×2 shifted for structures and 3×3 for energies, which are extrapolated from a Gaussian smearing of 0.2 eV. Each energy had a search for lower electronic states. rev-vdW-DF2's also tested for a magnet, and the other methods have spin only where it found one. In a bond or a structure the slab's atoms are marked (s) and the layer's (l), and z is from the slab's highest atom under the layer alone. Atoms count as bonded within 1.22 times the sum of their covalent radii plus 0.1 Å, and hollows of different stacking aren't told apart. Wavenumbers are with the slab held still, so by the reduced mass the stretch of a bond to one of its atoms is too low, by up to about half where that atom is much the lighter. The layer is held still too, so the stretch of a heavy atom's bond to one of its light atoms can be several times too low. The layer's copies are spectators, and whatever the equation names is added to them. Every structure has that same count, which stay whole on the slab but are arranged anew, and its energy is taken against the layer alone, as its own search arranged it, which needn't be the lowest way. What is added can squeeze the spectators into the rest of a small cell, which can cost more than on a wide face at this coverage. Only a metal atom that is added, bare or in a complex, may bond to spectators, and not if one of its ligands is their like. Any other bond to one counts as another species, and so as another step. Whether such a layer would form, or last at a process's temperature, isn't tested here. Each reactant and product is at its lowest found, in a cell of its own with the whole layer. But W(CH3)6* was sought by landing the free molecule, so a lower form may lie behind a barrier. A path may pass through such a form, and the values still count from the given one.", "the_layer_alone_in_rev-vdW-DF2": {"copies_by_their_bonds": {"H to 1 Si": 6, "H to 1 W": 3}}, "search": "The learned potential PET-MAD began 18 scans and 40 guesses with the bonds half made, tried tops in 96 further arrangements of the spectators, and refined the lowest. DFT tried 3 of its lowest paths, and a lower one may exist. Moves between sites, of the spectators too, are taken to be faster than the step.", "known_errors": ["Against 15 barriers of small molecules on Ru, Rh, Ir and NiAl, derived from measurements (three are those of functionals that match molecular beams, one of them RPBE), the mean absolute error was 0.41 eV (46% of the mean size) in rev-vdW-DF2, 0.50 (55%) in r²SCAN+rVV10, 0.35 (39%) in optB88-vdW and 0.16 (18%) in RPBE. On average rev-vdW-DF2 put the 7 from the gas 0.56 eV (77%) too low, the 5 splittings on the surface 0.29 eV (31%) too low and the 3 recombinations 0.28 eV (22%) too high. In rev-vdW-DF2, 29 differences between them of over 0.2 eV (0.87 on average) were 58% off, and 86% had the right sign. So rev-vdW-DF2 missed our pass mark (0.2 eV and 25%, with differences under 50% off and 85% right in sign). RPBE met it. Trends between faces are barely tested. No measured case had a halogen, a precursor or a large ligand, or was on Mo or a silicide.", "In all 26 whole reactions that were checked against tabulated enthalpies (of metal halides, carbonyls and RuO₄), all four methods put the way from the gaseous precursor to the film too far uphill, by a mean 1.6 to 1.9 eV a molecule (47% to 57% of the mean size). Their spread doesn't show this error, and how it's shared among the steps is unknown.", "That check is of clean faces. Among spectators only two values were checked, water's binding among O on Ru and CO's barrier to burning among O on Rh (with 0.44 of a layer, against the measured 0.5), and the mean absolute error was 0.18 eV (20% of the mean size) in rev-vdW-DF2, 0.33 (37%) in r²SCAN+rVV10, 0.18 (21%) in optB88-vdW and 0.27 (30%) in RPBE. These are too few for a pass.", "A lower arrangement may exist. A fragment that is no step's reactant has seldom had such a start.", "Of 161 random states and tops on covered faces, a search twice as long from another seed found one lower by over 0.1 eV for 29 (18%), by 1.12 eV at most, and only a higher one for 25. It found one for 1 of the 2 that had none.", "In 14 random cases with no spin in the narrower cells, VASP's r²SCAN+rVV10 gave the saddles' heights over their two ends within 0.008 eV of this program's on average (1.0% of their mean size), and 0.04 eV at worst."], "outcome": "The top is a saddle that was converged on DFT's forces, with a negative curvature along its mode. DFT relaxations from its two sides gave the structures before and after it. Those could stop at 0.05 eV/Å, so either may be a shelf and no true minimum.", "top_above_the_reactants_eV": {"covered": {"rev-vdW-DF2": 0.79, "r²SCAN+rVV10": 0.81, "optB88-vdW": 0.83, "RPBE": 0.53, "range": "0.30 eV, 41% of their mean size (0.04 eV without RPBE)"}, "clean": {"rev-vdW-DF2": 0.11, "r²SCAN+rVV10": 0.05, "optB88-vdW": 0.17, "RPBE": 0.04}}, "top_above_the_free_molecule_eV": {"covered": {"rev-vdW-DF2": 0.12, "r²SCAN+rVV10": 0.13, "optB88-vdW": 0.0, "RPBE": 1.17, "range": "1.17 eV, 330% of their mean size (0.13 eV without RPBE)", "signs": "too near zero to tell"}, "clean": {"rev-vdW-DF2": -0.48, "r²SCAN+rVV10": -0.55, "optB88-vdW": -0.56, "RPBE": 0.41}}, "rise_of_the_top_from_the_clean_face_eV": {"rev-vdW-DF2": 0.59, "r²SCAN+rVV10": 0.68, "optB88-vdW": 0.56, "RPBE": 0.76, "range": "0.20 eV, 31% of their mean size (0.12 eV without RPBE)", "signs": "agree"}, "rates": {"about": "By transition-state theory, at kT/h over the highest in free energy of the top and the two sides, with no tunnelling, diffusion or count of equivalent paths. Where two fragments meet, a constant is per site, and is to be multiplied by both coverages. The adsorbate's atoms vibrate harmonically on a rigid slab, with imaginary modes and those under 50 cm⁻¹ raised to that, which understates the entropy of what is loosely bound. They leave out the layer's own vibrations and the entropy of its arrangements. The products apart have no energy here, so no rise to them is counted.", "°C": [200, 300, 400], "forward": {"rev-vdW-DF2_zero_point_change_to_the_top_eV": -0.02, "rev-vdW-DF2_prefactor_over_the_top_at_300_°C_per_s": "1.3e+13", "log10_rate_constant_per_s": {"rev-vdW-DF2": [4.8, 6.3, 7.4], "r²SCAN+rVV10": [4.6, 6.1, 7.2], "optB88-vdW": [4.5, 6.0, 7.1], "RPBE": [7.6, 8.6, 9.3], "range": [3.1, 2.6, 2.2], "range_without_RPBE": [0.3, 0.3, 0.3]}}, "from_the_gas": {"about": "Of an ideal gas that is trapped at every collision, and then either leaves or takes this step, on 15 sites a nm². It assumes a free way to where the path begins, which may be a ready hole in the layer, so the real chance may be orders of magnitude lower.", "collisions_per_site_and_s_at_10_Pa": [4900.0, 4400.0, 4100.0], "log10_chance_per_collision_if_the_way_in_is_free": {"rev-vdW-DF2": [-6.0, -5.6, -5.3], "r²SCAN+rVV10": [-6.2, -5.7, -5.4], "optB88-vdW": [-4.8, -4.6, -4.5], "RPBE": [-17.3, -14.9, -13.2], "range": [12.5, 10.3, 8.7], "range_without_RPBE": [1.4, 1.1, 0.9]}}}, "in_rev-vdW-DF2": {"apart": {"W(CH3)6*": "no bond to the slab; W to a spectator's H"}, "along_the_path": {"before": {"eV_against_the_top_on_the_structures_mesh": -0.75, "parting_W1–C18_Å": 2.22, "bonded": "no bond to the slab; W to a spectator's H"}, "top": {"eV_against_the_top_on_the_structures_mesh": 0.0, "parting_W1–C18_Å": 2.44, "bonded": "C to 1 Si"}, "after": {"eV_against_the_top_on_the_structures_mesh": -0.88, "parting_W1–C18_Å": 3.96, "bonded": "C to 1 Si; W to a spectator's H"}}, "at_the_top": {"bonds_to_the_slab_Å": {"C18–Si(s)": [2.21]}, "own_bonds_Å": {"W1–C2": 2.13, "W1–C6": 2.12, "W1–C10": 2.16, "W1–C14": 2.17, "W1–C18": 2.44, "W1–C22": 2.12}, "bader_charge_e": -0.02, "bader_charges_e": {"W1": 1.94, "C2": -0.35, "C6": -0.41, "C10": -0.3, "C14": -0.29, "C18": -0.52, "C22": -0.35}, "work_function_eV": {"the_layer_alone": 4.82, "with_it": 4.05}, "wavenumbers_cm-1": "383i 9 27 47 54 74 102 114 146 158 173 190 209 217 225 236 274 302 319 350 353 380 446 470 487 504 538 564 606 638 663 675 684 707 721 731 778 789 882 928 1168 1171 1181 1184 1209 1267 1327 1355 1363 1369 1370 1378 1384 1390 1402 1413 1423 2892 2895 2911 2914 2922 2929 2958 2986 2988 2990 2997 3012 3017 3027 3032 3040 3119 3159", "to_the_nearest_spectators_Å": ["H19–H(l) 1.87", "H21–H(l) 1.96", "H16–H(l) 2.25"], "structure_Å": "W1 0.00 0.00 4.04; C2 1.75 -0.76 4.99; H3 2.32 0.12 5.32; H4 2.37 -1.33 4.28; H5 1.55 -1.39 5.87; C6 0.83 1.62 2.96; H7 1.72 1.88 3.57; H8 0.12 2.47 3.02; H9 1.15 1.51 1.92; C10 -2.11 -0.31 4.40; H11 -2.62 -1.05 3.77; H12 -2.29 -0.57 5.46; H13 -2.56 0.68 4.22; C14 -0.13 -2.14 3.69; H15 0.73 -2.47 3.09; H16 -1.05 -2.49 3.20; H17 -0.06 -2.62 4.68; C18 -0.96 -0.22 1.80; H19 0.09 -0.50 1.77; H20 -1.71 -1.01 1.81; H21 -1.29 0.81 1.94; C22 -0.30 1.03 5.87; H23 0.61 1.63 6.05; H24 -0.42 0.34 6.72; H25 -1.17 1.70 5.86; Si(s) -0.76 0.05 -0.38; H(l) 1.90 -0.81 1.44; H(l) -1.60 2.68 1.43; H(l) -1.45 -3.88 1.47"}}, "notes": ["In RPBE the reactant lies above the free molecule at this structure, so barriers and rates from that state mean little there."], "doubts": ["The barrier to getting through the layer from the gas has no estimate here, and may be what limits this step."], "run_times": ["a search for a fragment's layers with the learned potential PET-MAD (113 atoms): 2,451 s on 16 vCPUs (AMD EPYC).", "anneals by molecular dynamics, and relaxations with a learned potential, and not DFT (93 atoms): 118 s on one shared H100.", "relaxations with a learned potential, and not DFT (93 atoms): 2 s on one shared H100.", "rev-vdW-DF2 relaxation of a slab in our DFT code, 5 runs (93 atoms): 58 to 84 s each on 16 vCPUs (AMD EPYC, Intel Xeon).", "rev-vdW-DF2 single point on a slab in our DFT code, with a search for lower electronic states, 4 runs (93 to 118 atoms): 25 to 687 s each on 16 vCPUs (AMD EPYC, Intel Xeon).", "a search for a fragment's poses with the learned potential PET-MAD (109 atoms): 964 s on 16 vCPUs (AMD EPYC).", "a search for a step's saddles with the learned potential PET-MAD, 2 runs (109 to 118 atoms): 1,979 to 4,599 s each on 16 vCPUs (AMD EPYC, Intel Xeon).", "a search for a fragment's poses among spectators with the learned potential PET-MAD (118 atoms): 436 s on 16 vCPUs (AMD EPYC).", "rev-vdW-DF2 search for a saddle and its ends in our DFT code, with the learned potential PET-MAD choosing the steps (118 atoms): 4,588 s on 16 vCPUs (Intel Xeon).", "r²SCAN+rVV10 single point on a slab in our DFT code, with a search for lower electronic states, 2 runs (93 to 118 atoms): 112 to 292 s each on 16 vCPUs (AMD EPYC, Intel Xeon).", "optB88-vdW single point on a slab in our DFT code, with a search for lower electronic states, 2 runs (93 to 118 atoms): 31 to 82 s each on 16 vCPUs (AMD EPYC, Intel Xeon).", "RPBE single point on a slab in our DFT code, with a search for lower electronic states, 2 runs (93 to 118 atoms): 34 to 110 s each on 16 vCPUs (AMD EPYC, Intel Xeon).", "rev-vdW-DF2 force constants of an adsorbate by finite differences in our DFT code, 5 runs (118 atoms): 370 to 1,232 s each on 16 vCPUs (AMD EPYC, Intel Xeon)."]}